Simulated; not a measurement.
{"formula": "RbTl2F3", "space_group": "Pmc2_1", "property": "electric field gradients and quadrupole couplings", "method": {"name": "r²SCAN+rVV10", "program": "dft", "known_error": "In our tests on 74 crystals, 83 quadrupole couplings of various elements lay typically 10% from the measured ones, and within 25% four times in five, though small ones can be far off."}, "notes": ["The gradients are for atoms at rest. Vzz is the tensor's principal value of largest size. A coupling is the size of eQVzz/h, for the isotope's tabulated quadrupole moment Q (Stone, IAEA, INDC(NDS)-0833, 2021). A site's number counts its element's sites in the structure's order.", "Spin–orbit coupling is left out, which can move the gradients at and beside Tl. In our tests it moved some heavy elements' by next to nothing, and Bi's in Bi₂Se₃ by over half.", "We haven't compared a gradient at Tl1 and Tl2 with measurement, so the known error doesn't cover it.", "The remaining notes are on the crystal's structure and ground state.", "Without spin–orbit coupling, the gap in r²SCAN+rVV10 of a halide of Tl or Pb is typically about 10% too narrow.", "With spin–orbit coupling a gap in r²SCAN+rVV10 is usually too narrow, so it needn't be nearer the real one than the gap without."], "caution": "The crystal's structure or ground state is in some doubt; see the notes after the results.", "values": {"sites": {"Rb": {"Vzz_1e21_V_per_m2": -1.51, "asymmetry": 0.17, "Vzz_axis": "at 89° to its shortest bond (to F)", "isotope": "87Rb", "quadrupole_coupling_size_MHz": 4.88, "highest_NQR_line_MHz": 2.45}, "Tl1": {"Vzz_1e21_V_per_m2": -7.02, "asymmetry": 0.7}, "Tl2": {"Vzz_1e21_V_per_m2": -16.4, "asymmetry": 0.16}, "F1": {"Vzz_1e21_V_per_m2": -3.95, "asymmetry": 0.24}, "F2": {"Vzz_1e21_V_per_m2": -3.26, "asymmetry": 0.62}, "F3": {"Vzz_1e21_V_per_m2": 3.23, "asymmetry": 0.04}}}, "structure": {"cell": {"a": 3.511, "b": 10.36, "c": 6.868}, "sites": [["Rb", "2a", 0, 0.0674, 0], ["Tl", "2a", 0, 0.2764, 0.4425], ["Tl", "2b", 0.5, 0.4073, 0.8645], ["F", "2a", 0, 0.3312, 0.0791], ["F", "2b", 0.5, 0.1209, 0.3194], ["F", "2b", 0.5, 0.1908, 0.7477]], "relaxed_in": "r²SCAN+rVV10", "starting_structure": "a calculated one from the Alexandria database"}, "ground_state": {"method": "r²SCAN+rVV10", "program": "dft", "energy_above_hull_meV_per_atom": 37, "magnetic_order": "none"}, "notes_on_the_results": {"notes": ["The remaining notes are on the crystal's structure and ground state.", "The crystal's relaxation moved far from the starting structure."]}, "run_times": {"this_property": ["r²SCAN+rVV10 single point with electric field gradients (12 atoms, 162 k-points): 38 s on 4 vCPUs (Intel Xeon)."]}}